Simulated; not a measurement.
{"series": "The I2 stacking fault on (0 0 0 1) in hcp Hf, by normal strain", "what_changes": "the normal strain", "about": "These values are gathered from the members' own records, and the series may have further members that aren't given here. A pair of members is compared in the methods that have both. The methods disagree on it if two put it in opposite orders, each by more than any stated margin, and it's otherwise too close to tell if one is within that margin. Signs are counted likewise. A percentage is null where the mean size is within the margin. Agreement between methods doesn't show that they're right.", "quantities": [{"quantity": "the fault's energy, in mJ/m²", "methods_and_checks": [{"for": ["−3% of normal strain", "+3% of normal strain"], "about": "r²SCAN relaxed a member in the DFT code, with plane waves and PAW, and any other functional is a single point on that structure, scaled to its own volume but for HSE06 and TASK. The strain lies along the normal, with the plane's lattice held. Every functional's energy is at r²SCAN's constant normal stress, and counts the work done against that, which is most of the strain's effect, so their agreement on it says little. Against measured intrinsic faults in eight fcc metals, three of them from compilations, the median error was 7% (11 mJ/m²) in r²SCAN, 9% in PBEsol and 21% in RPBE. Other stackings weren't checked, nor any hcp metal but Co. The effect of strain or of carriers hasn't been checked against measurements."}, {"for": ["none"], "about": "r²SCAN relaxed a member in the DFT code, with plane waves and PAW, and any other functional is a single point on that structure, scaled to its own volume but for HSE06 and TASK. Against measured intrinsic faults in eight fcc metals, three of them from compilations, the median error was 7% (11 mJ/m²) in r²SCAN, 9% in PBEsol and 21% in RPBE. Other stackings weren't checked, nor any hcp metal but Co."}], "members": [{"member": "−3% of normal strain", "r2SCAN": 411.0, "PBEsol": 370.0, "RPBE": 351.0, "LDA": 364.0}, {"member": "none", "r2SCAN": 346.0, "PBEsol": 326.0, "RPBE": 292.0, "LDA": 336.0}, {"member": "+3% of normal strain", "r2SCAN": 283.0, "PBEsol": 281.0, "RPBE": 235.0, "LDA": 303.0}], "agreement": {"margin": 2.0, "all methods": {"on_each_member's_sign": {"agree": 3, "disagree": 0}, "on_each_pair's_order": {"agree": 3, "disagree": 0}}, "PBEsol against r2SCAN": {"on_each_member's_sign": {"agree": 3, "disagree": 0}, "on_each_pair's_order": {"agree": 3, "disagree": 0}, "mean_difference": -21.0, "mean_absolute_difference_as_percent_of_the_mean_size": 6.1, "mean_absolute_difference_in_changes_between_members_as_percent_of_their_mean_size": 30.5}, "RPBE against r2SCAN": {"on_each_member's_sign": {"agree": 3, "disagree": 0}, "on_each_pair's_order": {"agree": 3, "disagree": 0}, "mean_difference": -54.0, "mean_absolute_difference_as_percent_of_the_mean_size": 15.6, "mean_absolute_difference_in_changes_between_members_as_percent_of_their_mean_size": 9.4}, "LDA against r2SCAN": {"on_each_member's_sign": {"agree": 3, "disagree": 0}, "on_each_pair's_order": {"agree": 3, "disagree": 0}, "mean_difference": -12.3, "mean_absolute_difference_as_percent_of_the_mean_size": 7.4, "mean_absolute_difference_in_changes_between_members_as_percent_of_their_mean_size": 52.3}}}]}